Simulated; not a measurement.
{"film": "organosilicate glass (SiCOH) with one methyl group to each Si", "gas": "NH₃", "method": "Plane-wave PAW DFT in VASP 6.6.1, at Γ, in fixed periodic cells with one neutral molecule or atom of the gas. The learned potential PET-MAD-S 1.6, with D3, proposed the sites and paths, and chose the optimiser's steps. Any structure here was then relaxed on r²SCAN+rVV10's own forces, with a cutoff of 400 eV and VASP's standard PAW datasets for most non-metals. Those settings also gave the vibrations, and leave multiple bonds such as N₂'s about 1% too long. Energies are single points at those structures, with more accurate datasets and a cutoff of 600 eV, in r²SCAN+rVV10, rev-vdW-DF2, PBE0-D3(BJ) and r²SCAN. The last lacks long-range dispersion, and any of them may prefer another site or path than the first's. Spin is assumed to be absent. Energies have no zero-point or thermal term, unless they say so.", "cells": "The film is modelled by 5 periodic cells, with no surface, which were chosen from 12 for a low energy and a wide gap. Each was built from chosen groups, with no dangling bond, by Wooten, Winer and Weaire's bond switching on our own rough springs, at a chosen 1.3 g/cm³, so its chemistry is assumed, and a deposited film has more defects. The learned potential PET-MAD-S 1.6 then relaxed each, with or without a brief anneal, and kept whichever of 70 or more local disturbances lowered it, and r²SCAN+rVV10 relaxed it to zero stress. This case tried 5 of them, with their atoms relaxed again in VASP.", "check_against_measurements": "This case has no verdict of its own. r²SCAN+rVV10's medians, with zero-point energy, were compared with measurements by marks that were set beforehand. Plain, melt-quenched amorphous SiO₂ passes, against silica glass. For He, Ne, H₂, O₂, Ar and N₂ the barriers to diffusion are off by 0.11 eV (14%) on average, and the permeabilities, at 200 to 1,000 °C, by a factor of 5. With Kr too, the permeabilities' activation energies are off by 0.16 eV (19%). Ar's barriers are too high, and O₂'s and N₂'s too low. SiO₂ of ordinary density that was built by bond switching is too open: its permeabilities are about 30 times too high, and their activation energies just miss their mark of 25%. A looser set of four barriers to diffusion, whose real films may differ from these cells, is off by 44%, and misses its mark of 35%. He's in amorphous ZrSiO₄ is within 1%, and water's is too low by under 10% in SiO₂ and by about a quarter in porous SiCOH, but H₂'s in hydrogenated carbon is six times too high. Against membranes that probably have pores or defects, with no mark, the activation energies of He and H₂ in SiC:H are six to eight times too high, and in the most methylated SiCOH, He's is about 20% too high and CO₂'s a third of the measured one. So a deposited film may pass a gas far more easily than these cells do.", "known_errors": "These are of the barrier to permeation in r²SCAN+rVV10, with percentages of the values' mean size. A case's cells scatter by 0.42 eV (37%) on average, as a standard deviation, so a median of five is itself rough. In cells of 22 films, nearly all of light elements, eight k-points or single points in a second code (our DFT code) each moved it by under 0.01 eV (under 1%) on average. Relaxing at the final settings moved it by 0.02 eV (1%), mostly through one cell that fell by a fifth. In the learned potential, eight copies of the cell with one molecule lowered it by 0.04 eV (3%) on average, and by up to 0.12 eV, in the 20 that converged. A harder search from another seed gave the same value, to 0.03 eV, in 24 of 28 cells, a lower one in two, a higher one in one, and no path in one. ", "film_alone": {"atoms_in_a_cell": {"Si": 22, "C": 22, "O": 33, "H": 66}, "density_g_per_cm3": 1.49, "median_gap_at_Γ_eV": {"r²SCAN+rVV10": 5.89, "rev-vdW-DF2": 5.12, "PBE0-D3(BJ)": 7.6, "r²SCAN": 6.04}}, "definitions": "A cell's path is the lowest that was found on which the gas can go on without end, in any one direction, through the periodic film. A window is a narrow place between two voids, and a top is a maximum of the energy along a path. The barrier to permeation is the highest top's energy minus the free gas's, and is negative where the whole path lies below that. The barrier to diffusion is that top's energy minus the cell's lowest site's, for a gas that has come to equilibrium among the sites. The gas has to stay whole, with no new covalent bond, though it may bind to a metal's ion, and H₂O, NH₃, HF and H₂ to any cation. Nothing here includes pinholes, cracks, grain boundaries, pores wider than a cell or transport after a reaction, any of which can carry far more in a real film. The potential searched the windows, dropping any hop in which the gas reacts, and it alone shows that a path joins up. DFT converged those of its tops that could be the highest, and their rivals, and then relaxed to both sides of the highest. A ring is a loop of the film's bonds at that top. The gas is followed in straight lines from the top to the minima on both sides, and may cross the smallest ring well before or after the top, which counts only if that ring is still whole. A larger ring is also named if one was found around the gas at the top. A top's lowest vibration is taken for the one along the path, and is left out. The gas's vibrations are harmonic, with the film held. One whose force constant is negative or under 0.05 eV/Å² is listed as soft, and is raised to that wherever it's used. The film's strain energy is that of its atoms as they stand, with the gas taken away, minus the relaxed film's. Two of the film's atoms count as bonded up to 0.33 Å beyond their covalent radii's sum, but not a metal to a metal, Si or Ge, nor two cations that only share an edge. A bond is listed as broken or made only if their distance also changes by more than 0.5 Å.", "cells_with_a_value": 5, "doubts": ["Some of these results are doubtful; see the notes after them."], "median_barrier_to_permeation_eV": {"r²SCAN+rVV10": -0.03, "rev-vdW-DF2": 0.06, "PBE0-D3(BJ)": 0.0, "r²SCAN": 0.16}, "methods_with_dispersion_agree_on_that": {"on_the_sign": false, "spread_eV": 0.09}, "median_barrier_to_diffusion_eV": {"r²SCAN+rVV10": 0.4, "rev-vdW-DF2": 0.43, "PBE0-D3(BJ)": 0.38, "r²SCAN": 0.38}, "r²SCAN+rVV10's_medians_with_the_gas's_zero-point_energy_eV": {"permeation": 0.04, "diffusion": 0.41}, "rough_permeability": {"about": "By transition-state theory at each cell's highest top alone: (kT/h) × (q_top/q_gas) × exp(−E/kT) × L²/(3V) ÷ RT. E is the barrier to permeation with no zero-point energy, L the path's repeat and V the cell's volume. q_top is the partition function of the gas's vibrations there, less the lowest, and q_gas the free ideal gas's in a unit volume, both from the bottoms of their wells. Every method takes r²SCAN+rVV10's vibrations. For a dilute gas, the flux through a film is this times the difference in pressure, divided by the thickness. It leaves out other paths and tops, tunnelling, the film's own motion and any change in the film on heating. It's therefore uncertain by a power of ten at best, and by many where the barrier is high, the film is cold or the cells differ.", "median_log10_of_mol_per_m_s_Pa": {"25 °C": {"r²SCAN+rVV10": -15.5, "rev-vdW-DF2": -17.0, "PBE0-D3(BJ)": -16.2, "r²SCAN": -18.9}, "200 °C": {"r²SCAN+rVV10": -15.3, "rev-vdW-DF2": -16.2, "PBE0-D3(BJ)": -15.5, "r²SCAN": -17.4}, "400 °C": {"r²SCAN+rVV10": -15.1, "rev-vdW-DF2": -15.7, "PBE0-D3(BJ)": -15.2, "r²SCAN": -16.5}}, "r²SCAN+rVV10's_in_each_cell": {"25 °C": [-15.5, -19.9, -15.6, -14.5, -15.5], "200 °C": [-15.1, -18.0, -15.3, -14.3, -15.3], "400 °C": [-14.8, -16.9, -15.1, -14.1, -15.1]}}, "by_cell": {"cell 1": {"search": "The potential tried 71 windows and relaxed 43 hops among 100 sites, in 25,858 force calls. The path repeats after 12.0 Å. DFT was run at 7 of its 9 tops, and at 0 of rival paths.", "highest_top": {"energy_above_the_free_gas_eV": {"r²SCAN+rVV10": 0.0, "rev-vdW-DF2": 0.07, "PBE0-D3(BJ)": 0.03, "r²SCAN": 0.2}, "r²SCAN+rVV10": {"it_is": "a structure that was relaxed across the path, where the energy was still rising", "zero-point_energy_above_the_free_gas's_eV": 0.06, "gas's_wavenumbers_per_cm": [100, 160, 200, 230, 330, 1060, 1640, 1640, 3440, 3560, 3560], "gas's_bonds_Å": [1.019, 1.019, 1.02], "nearest_contacts_Å": "H···H 2.21, H···H 2.22, H···H 2.35, H···H 2.48, H···H 2.52, H···O 2.53", "gas's_Bader_charge": 0.0, "from_its_centre_to_the_untouched_film's_nearest_atom_Å": 1.79, "film's_largest_move_Å": "H 1.43", "film's_strain_energy_eV": 0.3, "film's_bonds_changed": "none", "gas's_atoms_from_its_centre_Å": "N 0.01 -0.05 0.04; H -0.48 0.76 0.43; H 0.92 0.28 -0.26; H -0.51 -0.32 -0.79", "film's_atoms_within_4_Å_of_that_centre": "H -0.33 0.04 2.52; H -2.30 -0.87 0.83; H 0.68 0.21 -2.58; H 0.76 1.93 -2.15; H -2.98 0.43 -0.16; H -1.59 1.28 2.43; C -3.19 -0.55 0.28; H -0.39 -3.18 -0.62; C 1.11 1.18 -2.87; H 0.16 3.32 -0.12; C -0.92 0.74 3.11; O 2.86 1.81 0.28; H 2.19 1.10 -2.76; H 1.99 0.83 3.08; O -2.52 -1.77 -2.23; H 1.97 -0.93 3.14; H -0.25 1.47 3.58; H 0.98 -3.09 2.23; C 0.91 3.87 0.47"}}, "barrier_to_diffusion_eV": {"r²SCAN+rVV10": 0.47, "rev-vdW-DF2": 0.52, "PBE0-D3(BJ)": 0.48, "r²SCAN": 0.47}}, "cell 2": {"search": "The potential tried 72 windows and relaxed 37 hops among 113 sites, in 32,577 force calls. The path repeats after 11.8 Å. DFT was run at 3 of its 7 tops, and at 3 of rival paths. It found a dip beside the highest, and so searched on beyond that.", "highest_top": {"energy_above_the_free_gas_eV": {"r²SCAN+rVV10": 0.23, "rev-vdW-DF2": 0.38, "PBE0-D3(BJ)": 0.29, "r²SCAN": 0.47}, "r²SCAN+rVV10": {"zero-point_energy_above_the_free_gas's_eV": 0.07, "gas's_wavenumbers_per_cm": [140, 150, 230, 270, 300, 1110, 1630, 1640, 3440, 3550, 3580], "gas's_bonds_Å": [1.017, 1.02, 1.021], "nearest_contacts_Å": "H···H 2.00, H···H 2.12, H···H 2.16, H···H 2.32, H···H 2.48, N···H 2.49", "gas's_Bader_charge": 0.01, "from_its_centre_to_the_untouched_film's_nearest_atom_Å": 1.5, "film's_largest_move_Å": "H 2.02", "film's_strain_energy_eV": 0.45, "film's_bonds_changed": "none", "gas's_atoms_from_its_centre_Å": "N 0.04 -0.06 0.00; H -0.58 -0.05 -0.81; H -0.57 0.06 0.81; H 0.59 0.80 -0.05", "film's_atoms_within_4_Å_of_that_centre": "H 1.26 -0.43 -1.87; H -0.70 -2.23 0.46; H 1.39 -2.07 0.57; H -1.60 2.12 -0.19; H -2.23 1.29 1.25; H 2.40 0.06 1.64; H -1.11 -0.05 2.73; H 0.19 -1.26 2.80; C -1.93 2.26 0.84; O 0.73 2.36 1.95; H 2.35 0.97 -1.91; C 2.01 0.10 -2.47; C -1.44 -3.02 0.44; C 2.07 -2.78 0.09; C -0.54 -0.70 3.40; H 1.66 -2.99 -0.90; H -3.10 0.93 -1.43; H 0.82 3.18 -1.47; H -1.84 -3.08 -0.58; Si -0.69 3.16 1.83; C 2.66 0.39 2.65; H 3.03 -2.27 -0.05; H 2.86 -0.58 -2.57; O -3.47 -1.26 1.36; H -0.37 -2.79 -2.78"}}, "barrier_to_diffusion_eV": {"r²SCAN+rVV10": 0.61, "rev-vdW-DF2": 0.73, "PBE0-D3(BJ)": 0.64, "r²SCAN": 0.65}, "the_step_across_that_top_in_r²SCAN+rVV10": {"gas's_move_Å": 4.8, "film's_largest_move_Å": 2.0, "smallest_ring_found_that_the_gas_passes_through": "our search found none, but can miss a large one", "top_above_the_minima_on_its_two_sides,_at_the_relaxations'_settings_eV": [0.63, 0.01]}}, "cell 3": {"search": "The potential tried 73 windows and relaxed 70 hops among 129 sites, in 39,034 force calls. The path repeats after 11.9 Å. DFT was run at 7 of its 8 tops, and at 5 of rival paths.", "highest_top": {"energy_above_the_free_gas_eV": {"r²SCAN+rVV10": -0.03, "rev-vdW-DF2": 0.05, "PBE0-D3(BJ)": 0.0, "r²SCAN": 0.16}, "r²SCAN+rVV10": {"it_is": "the highest of a few structures that were relaxed across the path, as no saddle converged near the proposed one", "zero-point_energy_above_the_free_gas's_eV": 0.07, "gas's_wavenumbers_per_cm": [130, 190, 240, 280, 330, 1100, 1640, 1650, 3450, 3550, 3590], "gas's_bonds_Å": [1.016, 1.019, 1.02], "nearest_contacts_Å": "H···H 1.97, H···H 2.20, H···H 2.21, H···H 2.26, N···H 2.32, H···H 2.34", "gas's_Bader_charge": -0.01, "from_its_centre_to_the_untouched_film's_nearest_atom_Å": 1.61, "film's_largest_move_Å": "H 0.89", "film's_strain_energy_eV": 0.22, "film's_bonds_changed": "none", "gas's_atoms_from_its_centre_Å": "N -0.05 0.05 0.02; H 0.85 0.44 -0.27; H 0.16 -0.57 0.80; H -0.34 -0.55 -0.75", "film's_atoms_within_4_Å_of_that_centre": "H 0.19 1.78 1.55; H 0.32 2.42 -1.12; H -1.64 -1.76 1.23; H -0.75 -2.75 0.05; H 1.15 -2.22 -1.41; H -1.57 -1.31 -2.09; H 1.94 -2.20 0.18; H 1.41 1.49 -2.19; H 1.93 1.61 1.75; C 0.99 1.80 2.28; C -1.51 -2.77 0.84; O 0.89 -0.97 3.00; H -0.13 -1.06 -3.12; C 0.88 2.43 -2.06; C 2.03 -2.56 -0.85; C -1.22 -1.21 -3.12; Si 0.77 0.54 3.60; O 3.77 -0.37 -1.16; H -2.47 -3.08 0.40"}}, "barrier_to_diffusion_eV": {"r²SCAN+rVV10": 0.4, "rev-vdW-DF2": 0.43, "PBE0-D3(BJ)": 0.38, "r²SCAN": 0.38}, "the_step_across_that_top_in_r²SCAN+rVV10": {"gas's_move_Å": 3.4, "film's_largest_move_Å": 1.0, "smallest_ring_found_that_the_gas_passes_through": "our search found none, but can miss a large one", "top_above_the_minima_on_its_two_sides,_at_the_relaxations'_settings_eV": [0.0, 0.35]}}, "cell 4": {"search": "The potential tried 71 windows and relaxed 34 hops among 93 sites, in 22,103 force calls. The path repeats after 12.4 Å. DFT was run at 3 of its 8 tops, and at 5 of rival paths.", "highest_top": {"energy_above_the_free_gas_eV": {"r²SCAN+rVV10": -0.03, "rev-vdW-DF2": 0.06, "PBE0-D3(BJ)": -0.03, "r²SCAN": 0.13}, "r²SCAN+rVV10": {"zero-point_energy_above_the_free_gas's_eV": 0.05, "gas's_wavenumbers_per_cm": [100, 120, 140, 160, 280, 1040, 1640, 1640, 3440, 3560, 3570], "gas's_bonds_Å": [1.018, 1.019, 1.019], "nearest_contacts_Å": "H···H 2.10, H···H 2.21, H···H 2.46, H···H 2.50, H···H 2.50, H···H 2.59", "gas's_Bader_charge": 0.01, "from_its_centre_to_the_untouched_film's_nearest_atom_Å": 1.51, "film's_largest_move_Å": "H 1.79", "film's_strain_energy_eV": 0.22, "film's_bonds_changed": "none", "gas's_atoms_from_its_centre_Å": "N 0.05 0.04 0.02; H 0.10 -0.94 0.30; H -0.85 0.39 0.35; H 0.02 0.06 -0.99", "film's_atoms_within_4_Å_of_that_centre": "H -0.94 -2.05 -1.31; H 0.73 1.95 1.86; H 0.73 2.40 -1.23; H 2.68 0.84 0.32; H -1.04 2.30 -1.29; H 1.10 -1.95 1.84; H -1.46 -0.41 2.65; H 1.11 -0.59 2.99; C -0.18 2.94 -1.52; H -1.66 1.36 2.61; C 1.69 -1.43 2.60; C -2.16 0.41 2.85; C 3.41 0.77 1.14; C -1.08 -2.97 -1.90; H -3.02 0.31 2.18; H 0.34 -0.97 -3.64; C 0.87 2.95 2.28; H -0.26 3.84 -0.91; Si 3.35 -0.87 1.97"}}, "barrier_to_diffusion_eV": {"r²SCAN+rVV10": 0.34, "rev-vdW-DF2": 0.4, "PBE0-D3(BJ)": 0.33, "r²SCAN": 0.33}, "the_step_across_that_top_in_r²SCAN+rVV10": {"gas's_move_Å": 3.2, "film's_largest_move_Å": 1.7, "smallest_ring_found_that_the_gas_passes_through": "our search found none, but can miss a large one", "top_above_the_minima_on_its_two_sides,_at_the_relaxations'_settings_eV": [0.2, 0.21]}}, "cell 5": {"search": "The potential tried 72 windows and relaxed 102 hops among 127 sites, in 57,987 force calls. The path repeats after 11.8 Å. DFT was run at 4 of its 9 tops, and at 3 of rival paths.", "highest_top": {"energy_above_the_free_gas_eV": {"r²SCAN+rVV10": -0.04, "rev-vdW-DF2": 0.05, "PBE0-D3(BJ)": -0.02, "r²SCAN": 0.16}, "r²SCAN+rVV10": {"zero-point_energy_above_the_free_gas's_eV": 0.07, "gas's_wavenumbers_per_cm": [140, 170, 230, 300, 400, 1060, 1630, 1650, 3440, 3560, 3570], "gas's_bonds_Å": [1.018, 1.019, 1.019], "nearest_contacts_Å": "H···H 2.14, H···H 2.25, H···H 2.27, H···H 2.34, H···O 2.34, H···H 2.35", "gas's_Bader_charge": 0.02, "from_its_centre_to_the_untouched_film's_nearest_atom_Å": 2.1, "film's_largest_move_Å": "H 1.80", "film's_strain_energy_eV": 0.28, "film's_bonds_changed": "none", "gas's_atoms_from_its_centre_Å": "N -0.04 -0.05 0.00; H -0.56 0.83 0.03; H 0.58 -0.05 0.80; H 0.55 -0.03 -0.83", "film's_atoms_within_4_Å_of_that_centre": "H -1.29 -1.55 -1.43; H 1.66 -1.84 0.34; H 1.32 2.18 0.73; H 0.32 2.00 -1.81; H -0.49 -1.32 2.32; H -2.73 -0.12 -0.05; H -0.72 0.95 -2.80; H 0.07 0.20 3.07; H 2.53 -1.39 -1.16; C 2.42 -2.15 -0.38; O -1.74 2.53 1.10; C -0.09 -0.87 3.24; C -0.21 1.92 -2.76; C -1.47 -1.95 -2.43; C 0.97 3.20 0.85; C -3.42 0.71 -0.25; H -3.16 1.13 -1.23; H 3.50 0.49 0.80; H 0.76 3.62 -0.14; H -1.93 -1.17 -3.05; Si -0.55 3.33 1.87; O 1.18 -1.39 -3.42; Si -3.29 1.97 1.10"}}, "barrier_to_diffusion_eV": {"r²SCAN+rVV10": 0.39, "rev-vdW-DF2": 0.43, "PBE0-D3(BJ)": 0.37, "r²SCAN": 0.38}, "the_step_across_that_top_in_r²SCAN+rVV10": {"gas's_move_Å": 0.4, "film's_largest_move_Å": 3.3, "top_above_the_minima_on_its_two_sides,_at_the_relaxations'_settings_eV": [0.21, 0.29]}}}, "notes_on_the_results": {"doubts": ["The relaxations from the two sides of cell 1's highest top ended in about the same place, so DFT hasn't shown what it joins.", "At cell 1's highest top, no saddle was accepted, and the energy was still rising along the proposed direction, so that value could be too low or too high.", "The search in cell 1 stopped at its limit, so a lower path is more likely to have been missed there.", "In cell 2, r²SCAN+rVV10 confirmed no saddle at 1 of the path's tops, and slid well aside and below the proposal there, so the value may be too low.", "In cell 3, r²SCAN+rVV10 confirmed no saddle at 1 of the path's tops, and slid well aside and below the proposal there, so the value may be too low.", "The search in cell 3 stopped at its limit, so a lower path is more likely to have been missed there.", "In cell 4, r²SCAN+rVV10 confirmed no saddle at 1 of the path's tops, and slid well aside and below the proposal there, so the value may be too low.", "Across cell 5's highest top the gas's centre moves only 0.4 Å, so there it only turns or shifts, and a lower path may avoid that.", "In cell 5, r²SCAN+rVV10 confirmed no saddle at 1 of the path's tops, and slid well aside and below the proposal there, so the value may be too low.", "The search in cell 5 stopped at its limit, so a lower path is more likely to have been missed there."]}, "run_times": ["r²SCAN+rVV10 relaxation and vibrations of the free gas, in VASP (4 atoms): 650 s on 16 vCPUs (Intel Xeon).", "single points in r²SCAN+rVV10, then rev-vdW-DF2, then r²SCAN, then PBE0-D3(BJ), in VASP, 16 runs (4 to 147 atoms): 165 to 1,664 s each on 16 vCPUs (AMD EPYC, Intel Xeon).", "r²SCAN+rVV10 relaxation of the film alone, in VASP, 11 runs (143 atoms): 229 to 738 s each on 16 vCPUs (AMD EPYC, Intel Xeon).", "the search for sites and paths with the learned potential PET-MAD-S 1.6, 5 runs (147 atoms): 3,477 to 14,506 s each on 16 vCPUs (AMD EPYC, Intel Xeon).", "r²SCAN+rVV10 relaxation of the gas at a site, in VASP, 20 runs (147 atoms): 147 to 534 s each on 16 vCPUs (AMD EPYC, Intel Xeon).", "r²SCAN+rVV10 search for the saddle at a top, in VASP, 41 runs (147 atoms): 339 to 2,865 s each on 16 vCPUs (AMD EPYC, Intel Xeon).", "r²SCAN+rVV10 relaxations from both sides of the highest top, in VASP, 5 runs (147 atoms): 1,055 to 1,901 s each on 16 vCPUs (AMD EPYC, Intel Xeon).", "single points in r²SCAN+rVV10, in VASP, 10 runs (143 atoms): 216 to 357 s each on 16 vCPUs (AMD EPYC, Intel Xeon).", "r²SCAN+rVV10 vibrations of the gas in the held film, in VASP, 10 runs (147 atoms): 929 to 1,704 s each on 16 vCPUs (AMD EPYC, Intel Xeon).", "r²SCAN+rVV10 second search for a saddle, with the electrons converged to 1e-7 eV, in VASP, 9 runs (147 atoms): 543 to 1,661 s each on 16 vCPUs (AMD EPYC, Intel Xeon)."]}